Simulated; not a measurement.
{"formula": "Ca2CoGe2", "space_group": "C2/m", "property": "plasma frequency and Fermi velocity", "method": {"name": "r²SCAN", "program": "The DFT code and BoltzTraP2 26.3.1", "known_error": "In our tests on 28 metals, its plasma frequencies missed the measured ones by 13% in the median and were mostly too high, most of all in the magnets Fe and FeSn, at 1.7 and 2.6 times the measured."}, "notes": ["BoltzTraP2 interpolated the bands from 762 irreducible k-points. The sums over the Fermi surface are at 300 K, without spin–orbit coupling, averaged over magnetic domains. The plasma frequency is Drude's, unscreened. All electrons are taken to have one mean free path λ, which isn't calculated. Correlations that make electrons heavier are left out.", "These are the figures of the magnetic order that is given, and can change much with that order.", "The remaining notes are on the crystal's structure and ground state.", "r²SCAN puts the magnetic metals Cr, Fe and Co too low in energy beside many of their compounds, so one that has been made can seem unstable, most of all where that element is among its competing phases.", "r²SCAN can give a metal moments that are too large, or that the real one lacks, and can choose the wrong order."], "caution": "The crystal's structure or ground state is in some doubt; see the notes after the results.", "values": {"plasma_frequency_eV": 1.44, "rms_fermi_velocity_1e5_m_per_s": 2.23, "resistivity_times_mean_free_path_1e-16_ohm_m2": 57.9, "lowest_plasma_frequency_eV": 1.02, "highest_plasma_frequency_eV": 1.68, "resistivity_times_mean_free_path_along_best_axis_1e-16_ohm_m2": 44.3, "resistivity_times_mean_free_path_along_worst_axis_1e-16_ohm_m2": 99.2}, "structure": {"cell": {"a": 10.848, "b": 4.296, "c": 10.367, "beta": 119.99}, "sites": [["Ca", "4i", 0.002, 0, 0.1713], ["Ca", "4i", 0.1844, 0, 0.6046], ["Co", "4i", 0.2779, 0, 0.1265], ["Ge", "4i", 0.3443, 0, 0.9364], ["Ge", "4i", 0.4966, 0, 0.6268]], "relaxed_in": "r²SCAN", "starting_structure": "a calculated one from the Open Quantum Materials Database"}, "ground_state": {"method": "r²SCAN", "program": "dft", "energy_above_hull_meV_per_atom": 77, "magnetic_order": "antiferromagnetic"}, "notes_on_the_results": {"notes": ["The plasma frequency is 1.68 eV at 10° from the normal to the bc plane, 1.55 along b and 1.02 at 10° from c, with a root mean square of 1.44. On their own k-mesh, these sums have 0.34 states per eV and atom at the Fermi level.", "The resistivity times λ is 44.3 × 10⁻¹⁶ Ω m² at 6° from the normal to the bc plane, 52.0 along b and 99.2 at 6° from c, with a harmonic mean of 57.9.", "The remaining notes are on the crystal's structure and ground state.", "In its magnetic order, a distortion shifts atoms by up to 0.04 Å, which is averaged out in the structure that is given."]}, "run_times": {"this_property": ["r²SCAN single point with band energies, 6 runs (20 atoms, 240 k-points, spin-polarised): from 1.9 min (bands at 102 k-points) to 3.2 min (bands at 381 k-points) on 16 vCPUs (AMD EPYC), summing to 15 min.", "BoltzTraP2, band interpolation and Boltzmann transport, 3 runs (20 atoms, 14 bands): from 3 s (102 irreducible k-points) to 5 s (266 irreducible k-points) on 4 vCPUs (Intel Xeon), summing to 12 s.", "Together these used 4.1 vCPU-hours."]}}